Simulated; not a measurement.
{"formula": "HgCd7Te8", "space_group": "F-43m", "property": "surface energy and band edges", "of": {"face": "(1 0 0)", "termination": "half a plane of Cd, with 4 Te at 1.63 Å beneath it as cut"}, "method": {"name": "r²SCAN+rVV10 on a slab, with HSE06 for the band edges that are marked so", "program": "dft", "known_error": "In our tests on ten faces, ionisation energies were on average 0.4 eV off in HSE06 and 0.8 in r²SCAN, and up to 1.1 and 1.7 too low (MgO), and seven faces' affinities 0.3 and 0.4 eV off on average, and up to 0.9 and 1.2; the surface energy is untested."}, "notes": ["The cut leaves half of one plane on each side, and a face that ends in a whole plane can have very different values.", "The cut breaks 9.4 Cd–Te (2.82 Å) bonds per nm², for the two new faces together.", "The slab is bare and stoichiometric. A learned potential (PET-OMat) chose its cut and starting positions, from which r²SCAN+rVV10 relaxed it, with its middle held. A reconstruction may have been missed.", "The remaining notes are on the crystal's structure and ground state.", "Without spin–orbit coupling, a narrow gap in r²SCAN+rVV10 of a compound of Sb, Te, Hg or Tl can be too wide as well as too narrow.", "With spin–orbit coupling a gap in r²SCAN+rVV10 is usually too narrow, so it needn't be nearer the real one than the gap without."], "caution": "Some of these results are doubtful; see the notes after them.", "values": {"surface_energy_J_per_m2": 0.45, "ionisation_energy_eV": 5.25, "electron_affinity_eV": 4.38, "ionisation_energy_hse06_eV": 5.45, "electron_affinity_hse06_eV": 4.17, "gap_at_face_eV": 0.86, "tensile_surface_stress_averaged_over_directions_N_per_m": 0.2, "outer_atoms_move_out_from_slab_middle_A": {"Cd": -1.5}}, "structure": {"cell": {"a": 13.037}, "sites": [["Hg", "4a", 0, 0, 0], ["Cd", "4b", 0.5, 0.5, 0.5], ["Cd", "24g", 0.0003, 0.25, 0.25], ["Te", "16e", 0.375, 0.375, 0.375], ["Te", "16e", 0.8747, 0.8747, 0.8747]], "relaxed_in": "r²SCAN+rVV10", "starting_structure": "an ordered model of a disordered alloy, made by putting other elements into a structure from the Materials Project or the Crystallography Open Database and relaxing it with the learned potential PET-OMat", "slab": {"atoms": 48, "thickness_A": 19.6, "surface_cell": {"a": 9.22, "b": 9.22, "gamma": 90.0}}}, "ground_state": {"method": "r²SCAN+rVV10", "program": "dft", "energy_above_hull_meV_per_atom": 2, "magnetic_order": "none"}, "notes_on_the_results": {"notes": ["Relaxing moves Cd atoms by up to 1.5 Å, so the values are of a face that has rearranged, and may no longer end as it was cut.", "The values leave out spin–orbit coupling, which takes the crystal's gap from 0.86 to 0.61 eV, and can move both band edges.", "The remaining notes are on the crystal's structure and ground state.", "The ground state's band edges weren't searched for again with spin–orbit coupling, so its gap with that may be too wide."]}, "run_times": {"this_property": ["The learned potential PET-OMat, first guess at the structure, which DFT may not use (16 atoms): 9 s on 4 vCPUs (AMD EPYC).", "The learned potential PET-OMat, screening and relaxations of candidate slabs, 4 runs (at most 128 atoms): from 37 s (1 face) to 3.0 min (7 faces) on 16 vCPUs, summing to 6.2 min.", "r²SCAN+rVV10 single point, 17 runs: from 26 s (32 atoms, 16 k-points, cell with vacuum) to 8.0 min (96 atoms, 18 k-points, cell with vacuum) on 16 vCPUs (AMD EPYC), summing to 41 min.", "r²SCAN+rVV10 single point, 5 runs: from 41 s (32 atoms, 4 k-points, cell with vacuum) to 80 s (16 atoms, 96 k-points) on 4 vCPUs (AMD EPYC), summing to 5.6 min.", "r²SCAN+rVV10 relaxation in a fixed cell, 6 runs (cell with vacuum): from 38 s (32 atoms, 9 k-points, 7 steps) to 4.6 min (80 atoms, 6 k-points, 7 steps) on 16 vCPUs (AMD EPYC), summing to 14 min.", "r²SCAN+rVV10 single point with band energies, 3 runs (cell with vacuum): from 68 s (48 atoms, 16 k-points, bands at 8 k-points) to 5.9 min (80 atoms, 12 k-points, bands at 12 k-points) on 16 vCPUs (AMD EPYC), summing to 12 min.", "r²SCAN+rVV10 single point with band energies, 2 runs (16 atoms, bands at 1 k-point): 14 s (3×3×3 k-mesh) and 19 s (4×4×4 k-mesh) on 4 vCPUs (AMD EPYC).", "HSE06 single point (16 atoms, 3×3×3 k-mesh): 31 s on 16 vCPUs (AMD EPYC).", "HSE06 single point, 2 runs (48 atoms, 4 k-points, cell with vacuum): 63 min to 2.3 h each on 32 vCPUs.", "HSE06 single point (32 atoms, 4 k-points, cell with vacuum): 24 min on 16 vCPUs (AMD EPYC).", "Together these used 135 vCPU-hours.", "These runs were for 6 cuts of its faces together."]}}